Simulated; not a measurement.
{"material": "amorphous SiO₂/largely crystalline HfO₂ with an oxide layer of 50% Po and 50% Ta", "family": "dipole layers between amorphous silica and largely crystalline hafnia", "design": {"dopant": "Po", "codopant": "Ta", "share": 50}, "added_cations_1e14_per_cm2": {"Po": 3.63, "Ta": 3.63}, "method": "Learned potentials made this structure. NEP89 quenched the two films, and PET-MAD relaxed them, and then, with every mass set to 25 u, melted the middle of the stack at 5000 K, held it at 3200 K for 4.5 ps, cooled it to 1400 K in 9 ps and then to 100 K, and relaxed it. r²SCAN at 500 eV (PAW, Γ point, dipole correction) then relaxed it for up to 12 steps, towards 0.12 eV/Å. Atoms tagged 0 stayed where the potentials put them, and those tagged 2 moved as one body. The undoped stacks' and crystalline oxides' values were calculated beforehand in the DFT code, with the same PAW files. A threshold shift is the vacuum step of a blank, which is the same stack with a layer of HfO₂, less this stack's.", "check_against_measurements": "This method missed its check: for six elements, differences between mean shifts were 0.32 V off, where 0.25 was allowed and predicting no change gives 0.44. That supports a large change's direction, and not its size. The other quantities are unchecked. No measured shift was compared for Po.", "limits": "There is no silicon channel, gate metal or fixed charge, and the layer was put at the interface by hand. The potentials have no explicit long-range electrostatics. PET-MAD's energies favour large dipoles more than r²SCAN's do, so it probably exaggerates differences between layers. The slab's free faces can set its gap. The melt's height is fixed by an assumed volume for each oxide, which the added thickness mostly repeats.", "note": "This is one small glass. Its step scatters from glass to glass by 0.6 to 1.2 V, depending on the layer, so only the mean of many is a prediction. A state's shares are as the DFT code divides it among the atoms, and another division would give other shares.", "zero_of_the_shifts": "The blank only adds HfO₂ to HfO₂, which should shift nothing, yet its vacuum step lies 0.26 ± 0.05 V from that of the stack with no layer, for an unknown cause. So the zero of these shifts is unsure by about that much, and those from the blank were mostly more negative than the measured ones.", "threshold_shift_of_all_cells_V": {"mean": -0.796, "standard_error": 0.076, "cells": 125, "mean_from_the_stack_with_no_layer": -0.512}, "r2SCAN": {"vacuum_step_hafnia_less_silica_eV": -0.665, "slab_gap_eV": 2.55, "highest_filled_state_shares": {"O": 0.95, "Si": 0.0, "Hf": 0.05, "Ta": 0.0, "Po": 0.0}, "lowest_empty_state_shares": {"O": 0.44, "Si": 0.0, "Hf": 0.02, "Ta": 0.02, "Po": 0.52}, "threshold_shift_V": -0.506, "largest_force_left_eV_per_angstrom": 0.186, "dopants": {"Po": {"effective_coordination_number": 3.39, "oxygen_bond_angstrom": 2.041, "share_of_its_oxygens_on_Si": 0.27, "share_of_its_oxygens_on_Hf": 0.36}, "Ta": {"effective_coordination_number": 5.28, "oxygen_bond_angstrom": 1.973, "share_of_its_oxygens_on_Si": 0.05, "share_of_its_oxygens_on_Hf": 0.85}}, "Si_O_Si_bridges": 44, "oxygens_on_one_Si": 8, "O_O_bonds": 0}, "structure_from_the_learned_potentials": {"cell_angstrom": [10.5, 10.5, 30.0], "elements": "O O O O O Si Si O O O O O O O Si O O Si O O O Si Si Si Si O O Si O O O Si O Si O O O O O O O Si O O O Si O Si O O Si Si O O Si O Si O O Si Si O O O Si O Si O O Si O Si Hf Hf Hf Hf Hf O O O O Hf O O Hf O Hf Hf Hf O O O O Hf O Hf O O O O O O O O O O O O O O O Hf Hf O Hf O Hf O O O Hf O Hf O O O O Hf O Hf O Hf Hf Hf O O O O O O O O O Hf O O Ta O O O O Po Ta O O Po Po O Ta O O Ta O O O O O O Po O", "tags": "11101111001111100001111010001011000001101101100001000001001011000110000121212121212221212211122211122221221121121221221211112211111121221221221111111111111111111111111111", "positions_angstrom": [[5.119, 1.797, 15.371], [2.17, 8.051, 10.844], [2.208, 4.666, 10.226], [6.349, 4.383, 5.964], [6.859, 9.156, 9.215], [4.019, 6.829, 13.218], [2.183, 4.72, 11.831], [5.21, 6.948, 12.147], [3.03, 7.819, 6.316], [0.044, 4.913, 8.694], [0.078, 0.255, 10.181], [7.89, 2.912, 12.311], [7.781, 0.539, 10.868], [7.447, 5.613, 12.086], [1.887, 8.387, 12.406], [4.617, 9.996, 6.485], [5.6, 1.878, 5.97], [1.66, 4.864, 8.751], [2.139, 3.711, 7.718], [2.855, 6.07, 12.391], [7.253, 8.371, 11.667], [7.229, 4.258, 13.03], [2.494, 9.059, 9.61], [7.954, 4.515, 6.228], [6.625, 6.872, 11.405], [3.749, 8.804, 8.665], [10.024, 2.492, 7.65], [2.183, 3.877, 6.097], [5.707, 3.902, 13.308], [4.959, 3.397, 8.043], [3.211, 8.271, 13.376], [7.835, 2.218, 10.822], [3.728, 3.622, 5.668], [8.817, 10.15, 6.364], [9.662, 0.844, 5.633], [1.021, 2.878, 5.502], [1.15, 9.013, 8.663], [8.013, 4.537, 14.442], [6.533, 6.657, 9.776], [2.187, 6.271, 8.155], [3.062, 3.589, 12.462], [3.155, 1.302, 11.114], [5.723, 0.973, 8.443], [9.213, 8.722, 10.143], [2.9, 10.434, 10.303], [6.803, 7.678, 8.515], [1.872, 5.429, 5.689], [10.202, 9.527, 9.147], [5.679, 7.827, 7.346], [1.304, 9.901, 12.521], [5.149, 3.364, 6.416], [10.038, 2.383, 6.022], [9.385, 9.998, 7.866], [8.171, 4.303, 7.844], [5.798, 0.552, 6.861], [3.875, 2.253, 10.031], [9.48, 3.697, 8.592], [8.848, 3.365, 5.482], [6.436, 2.73, 10.199], [4.233, 8.568, 7.151], [7.769, 9.42, 10.529], [9.032, 2.928, 9.965], [7.244, 10.468, 6.481], [8.555, 5.945, 5.712], [9.135, 7.288, 6.431], [1.632, 1.769, 11.514], [5.239, 2.322, 9.2], [8.223, 7.359, 7.79], [0.26, 7.228, 6.609], [1.817, 6.752, 6.644], [8.934, 8.699, 5.629], [0.539, 0.597, 11.695], [0.961, 1.362, 24.082], [4.946, 5.0, 20.337], [3.555, 3.112, 22.997], [2.279, 6.544, 18.972], [8.804, 6.612, 22.974], [4.179, 3.184, 20.716], [2.439, 4.86, 22.701], [6.282, 7.11, 19.998], [7.684, 4.862, 22.689], [8.32, 4.199, 16.455], [4.926, 3.116, 24.47], [7.368, 10.106, 24.507], [6.22, 1.36, 24.093], [5.587, 9.84, 18.727], [3.556, 6.613, 22.994], [4.252, 2.605, 13.664], [8.802, 10.111, 22.973], [2.112, 3.109, 24.518], [3.311, 7.277, 16.814], [0.153, 2.585, 19.44], [8.721, 9.873, 20.866], [6.221, 4.861, 24.09], [10.17, 3.111, 24.449], [0.965, 4.859, 24.084], [10.28, 4.013, 15.8], [6.983, 1.398, 19.908], [0.574, 4.75, 12.247], [4.965, 1.368, 22.512], [4.966, 8.362, 22.51], [7.369, 6.612, 24.505], [2.111, 6.612, 24.51], [4.094, 10.216, 20.96], [7.685, 8.361, 22.686], [10.213, 1.365, 22.492], [0.608, 7.603, 13.053], [1.538, 5.114, 20.133], [10.213, 8.366, 22.494], [2.734, 2.706, 15.021], [0.522, 0.058, 20.133], [6.222, 8.359, 24.089], [9.884, 9.087, 19.336], [7.369, 3.113, 24.507], [0.964, 8.363, 24.081], [3.747, 6.67, 20.861], [3.554, 10.115, 22.993], [4.925, 10.115, 24.465], [1.603, 5.324, 17.486], [2.11, 10.112, 24.514], [4.248, 9.062, 17.375], [8.897, 6.261, 20.545], [4.896, 1.384, 20.138], [7.818, 2.398, 16.757], [10.172, 6.613, 24.448], [4.925, 6.613, 24.47], [9.093, 4.913, 18.302], [4.829, 8.445, 20.401], [1.894, 2.514, 17.24], [7.104, 0.907, 17.923], [8.82, 3.229, 20.951], [10.197, 4.527, 20.142], [8.802, 3.112, 22.974], [1.324, 1.13, 18.657], [2.437, 1.364, 22.699], [10.213, 4.86, 22.496], [0.808, 9.849, 17.655], [2.44, 8.365, 22.7], [4.963, 4.866, 22.511], [0.643, 7.607, 19.262], [10.169, 10.117, 24.447], [7.684, 1.361, 22.695], [8.994, 0.445, 18.514], [9.158, 1.323, 20.385], [3.97, 4.226, 16.458], [10.074, 7.922, 15.905], [1.654, 4.113, 16.124], [9.797, 1.037, 12.628], [3.228, 1.178, 18.937], [5.322, 2.05, 18.025], [3.364, 8.421, 19.042], [7.825, 8.16, 16.017], [7.701, 6.164, 19.108], [5.715, 7.918, 16.604], [3.373, 0.117, 16.478], [8.625, 0.704, 14.308], [0.969, 9.352, 15.698], [4.108, 1.088, 12.4], [3.87, 1.998, 16.732], [8.421, 9.252, 14.069], [7.448, 10.112, 16.337], [4.742, 5.96, 16.572], [6.744, 5.551, 16.98], [1.73, 5.49, 14.716], [4.3, 5.671, 18.538], [10.345, 0.539, 15.39], [6.713, 4.612, 19.606], [8.308, 7.892, 18.142], [10.458, 5.852, 13.839], [4.587, 6.265, 14.629]]}, "structure_after_r2SCAN": {"cell_angstrom": [10.5, 10.5, 30.0], "elements": "O O O O O Si Si O O O O O O O Si O O Si O O O Si Si Si Si O O Si O O O Si O Si O O O O O O O Si O O O Si O Si O O Si Si O O Si O Si O O Si Si O O O Si O Si O O Si O Si Hf Hf Hf Hf Hf O O O O Hf O O Hf O Hf Hf Hf O O O O Hf O Hf O O O O O O O O O O O O O O O Hf Hf O Hf O Hf O O O Hf O Hf O O O O Hf O Hf O Hf Hf Hf O O O O O O O O O Hf O O Ta O O O O Po Ta O O Po Po O Ta O O Ta O O O O O O Po O", "tags": "11101111001111100001111010001011000001101101100001000001001011000110000121212121212221212211122211122221221121121221221211112211111121221221221111111111111111111111111111", "positions_angstrom": [[5.145, 1.831, 15.352], [2.174, 8.064, 10.833], [2.219, 4.655, 10.212], [6.349, 4.383, 5.964], [6.869, 9.16, 9.207], [4.011, 6.848, 13.192], [2.205, 4.708, 11.812], [5.203, 6.985, 12.126], [3.03, 7.819, 6.316], [0.044, 4.913, 8.694], [0.081, 0.261, 10.169], [7.885, 2.942, 12.302], [7.787, 0.552, 10.875], [7.452, 5.651, 12.08], [1.867, 8.414, 12.384], [4.617, 9.996, 6.485], [5.6, 1.878, 5.97], [1.66, 4.864, 8.751], [2.139, 3.711, 7.718], [2.87, 6.064, 12.361], [7.249, 8.392, 11.661], [7.242, 4.298, 13.02], [2.495, 9.072, 9.604], [7.954, 4.515, 6.228], [6.623, 6.9, 11.399], [3.749, 8.804, 8.665], [10.024, 2.492, 7.65], [2.183, 3.877, 6.097], [5.721, 3.945, 13.307], [4.959, 3.397, 8.043], [3.183, 8.278, 13.358], [7.846, 2.231, 10.819], [3.728, 3.622, 5.668], [8.817, 10.15, 6.364], [9.662, 0.844, 5.633], [1.021, 2.878, 5.502], [1.15, 9.013, 8.663], [8.051, 4.584, 14.408], [6.528, 6.664, 9.773], [2.187, 6.271, 8.155], [3.104, 3.577, 12.414], [3.169, 1.308, 11.115], [5.723, 0.973, 8.443], [9.217, 8.727, 10.146], [2.904, 10.438, 10.306], [6.803, 7.678, 8.515], [1.872, 5.429, 5.689], [10.202, 9.527, 9.147], [5.679, 7.827, 7.346], [1.292, 9.929, 12.525], [5.149, 3.364, 6.416], [10.038, 2.383, 6.022], [9.385, 9.998, 7.866], [8.171, 4.303, 7.844], [5.798, 0.552, 6.861], [3.891, 2.249, 10.03], [9.48, 3.697, 8.592], [8.848, 3.365, 5.482], [6.45, 2.736, 10.188], [4.233, 8.568, 7.151], [7.772, 9.433, 10.524], [9.047, 2.935, 9.969], [7.244, 10.468, 6.481], [8.555, 5.945, 5.712], [9.135, 7.288, 6.431], [1.647, 1.783, 11.49], [5.249, 2.324, 9.198], [8.223, 7.359, 7.79], [0.26, 7.228, 6.609], [1.817, 6.752, 6.644], [8.934, 8.699, 5.629], [0.543, 0.623, 11.677], [0.955, 1.504, 24.024], [4.947, 5.124, 20.307], [3.549, 3.254, 22.939], [2.292, 6.664, 18.951], [8.797, 6.754, 22.916], [4.174, 3.317, 20.642], [2.433, 5.003, 22.643], [6.308, 7.271, 19.934], [7.678, 5.005, 22.631], [8.357, 4.29, 16.443], [4.92, 3.258, 24.412], [7.362, 10.248, 24.449], [6.214, 1.503, 24.035], [5.613, 9.956, 18.649], [3.55, 6.756, 22.936], [4.285, 2.621, 13.645], [8.795, 10.254, 22.915], [2.106, 3.252, 24.46], [3.328, 7.394, 16.731], [0.178, 2.716, 19.407], [8.711, 10.014, 20.816], [6.214, 5.004, 24.032], [10.164, 3.254, 24.391], [0.959, 5.002, 24.026], [10.308, 4.118, 15.78], [6.986, 1.524, 19.854], [0.606, 4.723, 12.256], [4.959, 1.51, 22.454], [4.96, 8.504, 22.452], [7.363, 6.754, 24.447], [2.105, 6.754, 24.453], [4.1, 10.355, 20.883], [7.679, 8.504, 22.628], [10.206, 1.508, 22.434], [0.59, 7.604, 12.984], [1.555, 5.229, 20.088], [10.207, 8.508, 22.436], [2.77, 2.786, 14.983], [0.538, 0.17, 20.1], [6.216, 8.502, 24.031], [9.895, 9.201, 19.337], [7.362, 3.255, 24.449], [0.958, 8.505, 24.023], [3.747, 6.806, 20.791], [3.548, 10.257, 22.935], [4.918, 10.257, 24.407], [1.649, 5.406, 17.465], [2.104, 10.255, 24.456], [4.282, 9.154, 17.312], [8.909, 6.408, 20.503], [4.91, 1.521, 20.09], [7.864, 2.494, 16.725], [10.165, 6.755, 24.39], [4.919, 6.756, 24.412], [9.101, 5.029, 18.273], [4.836, 8.581, 20.352], [1.873, 2.572, 17.165], [7.118, 0.999, 17.884], [8.811, 3.37, 20.887], [10.209, 4.658, 20.125], [8.796, 3.255, 22.916], [1.327, 1.249, 18.636], [2.431, 1.506, 22.641], [10.207, 5.002, 22.438], [0.817, 9.956, 17.613], [2.434, 8.508, 22.642], [4.957, 5.009, 22.453], [0.663, 7.724, 19.204], [10.163, 10.26, 24.389], [7.678, 1.504, 22.638], [9.018, 0.563, 18.469], [9.162, 1.465, 20.342], [3.957, 4.311, 16.438], [10.098, 7.995, 15.872], [1.696, 4.208, 16.099], [9.806, 1.102, 12.593], [3.251, 1.307, 18.844], [5.345, 2.175, 17.967], [3.394, 8.533, 18.971], [7.841, 8.256, 16.007], [7.708, 6.285, 19.08], [5.748, 7.991, 16.536], [3.38, 0.188, 16.421], [8.667, 0.751, 14.258], [0.986, 9.416, 15.697], [4.118, 1.081, 12.405], [3.872, 2.071, 16.707], [8.423, 9.328, 14.012], [7.473, 10.199, 16.31], [4.762, 6.045, 16.552], [6.761, 5.639, 16.925], [1.742, 5.581, 14.684], [4.329, 5.801, 18.483], [10.363, 0.574, 15.337], [6.715, 4.745, 19.583], [8.34, 8.0, 18.088], [10.498, 5.869, 13.78], [4.591, 6.3, 14.597]]}, "run_times": ["melt and quench of 2 cells with the learned potential PET-MAD, 64 runs (170 atoms): 2,126 to 9,686 s each on 4 vCPUs (AMD EPYC, Intel Xeon).", "r²SCAN relaxation, 126 runs (170 atoms): 477 to 2,727 s each on 16 vCPUs (AMD EPYC, Intel Xeon).", "HSE06 single point, 4 runs (170 atoms): 732 to 1,342 s each on 16 vCPUs (AMD EPYC, Intel Xeon)."]}